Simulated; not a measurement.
{"formula": "Sr2AuTe", "space_group": "Cmcm", "property": "electric field gradients and quadrupole couplings", "method": {"name": "r²SCAN+rVV10", "program": "dft", "known_error": "These runs use's own PAW data, which differ from the ground state's."}, "notes": ["The gradients are for atoms at rest. Vzz is the tensor's principal value of largest size. A coupling is the size of eQVzz/h, for the isotope's tabulated quadrupole moment Q (Stone, IAEA, INDC(NDS)-0833, 2021). A site's number counts its element's sites in the structure's order.", "Spin–orbit coupling is left out, which can move the gradients at and beside Au and Te. In our tests it moved some heavy elements' by next to nothing, and Bi's in Bi₂Se₃ by over half."], "caution": "Some of these results are doubtful; see the notes after them.", "structure": {"cell": {"a": 4.525, "b": 25.039, "c": 4.711}, "sites": [["Sr", "4c", 0, 0.0601, 0.25], ["Sr", "4c", 0, 0.3232, 0.25], ["Au", "4c", 0, 0.4648, 0.25], ["Te", "4c", 0, 0.1893, 0.25]], "relaxed_in": "r²SCAN+rVV10", "starting_structure": "a calculated one from the Alexandria database"}, "values": {"sites": {"Sr1": {"Vzz_1e21_V_per_m2": 1.54, "asymmetry": 0.08, "isotope": "87Sr", "quadrupole_coupling_size_MHz": 11.4, "highest_NQR_line_MHz": 1.9}, "Sr2": {"Vzz_1e21_V_per_m2": 2.7, "asymmetry": 0.27, "isotope": "87Sr", "quadrupole_coupling_size_MHz": 19.9, "highest_NQR_line_MHz": 3.3}, "Au": {"Vzz_1e21_V_per_m2": 11.1, "asymmetry": 0.88, "Vzz_axis": "along a", "isotope": "197Au", "quadrupole_coupling_size_MHz": 146, "highest_NQR_line_MHz": 82.0}, "Te": {"Vzz_1e21_V_per_m2": 1.71, "asymmetry": 0.23}}}, "ground_state": {"method": "r²SCAN+rVV10", "program": "dft", "energy_above_hull_meV_per_atom": 91, "magnetic_order": "none"}, "notes_on_the_results": {"notes": ["By Löwdin's projections in the DFT code, Au's d orbitals hold 9.72 electrons, and dxy + dx²−y² − (dxz + dyz)/2 − dz² is +0.01, with z along the axis of Vzz. These counts move charge from anions to cations, so they compare only between sites with like neighbours, and to about 0.03 electron. A positive imbalance makes Vzz more positive, but uneven p orbitals, which aren't counted, often outweigh it.", "The gradient at Au is less sure than the known error says. Those of linear gold(I) were 11 to 38% too small, and those of square-planar gold(III) up to 1.9 mm/s off, most of all where the measured one is near zero.", "At Sr1, Sr2 and Te, a coarser mesh of k-points may change the gradient by up to a quarter, or by 0.04 × 10²¹ V/m² where it is small.", "Where the asymmetry is near 1, Vzz's sign and axis say little."]}, "run_times": {"this_property": ["r²SCAN+rVV10 single point with electric field gradients (8 atoms, 1,620 k-points): 3.0 min on 4 vCPUs (Intel Xeon).", "r²SCAN+rVV10 single point with electric field gradients on a coarser k-mesh as a check (8 atoms, 720 k-points): 91 s on 4 vCPUs (Intel Xeon).", "r²SCAN+rVV10 single point (8 atoms, 432 k-points): 13 s on 16 vCPUs (AMD EPYC).", "Together these used 22 vCPU-minutes."]}}